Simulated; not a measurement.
{"property": "XPS core-level shifts at a defect", "host": "α-quartz SiO₂", "formula": "SiO2", "space_group": "P3_221", "defect": "Zr on a site of Si", "symbol": "Zr_Si(0)", "charge": 0, "series": ["Core-level shifts of the host's atoms around a guest on a site of Si in α-quartz SiO₂"], "method": "Every value is calculated by DFT, and not measured, in the plane-wave PAW program VASP 6.6.1. The cell has 144 sites, on a lattice from r²SCAN in our DFT code, with one mean-value k-point, a cutoff of 410 eV and the PAW files O, Si_GW and Zr_sv. The start is the lowest state of this charge in an earlier search of many sites, shapes and spins, in r²SCAN and HSE06. Its relaxation is in the meta-GGA r²SCAN, as a closed shell. That state's bonds, charges and core levels are used to choose at most three atoms, within 5.5 Å of the defect. On that structure, r²SCAN, the screened hybrid HSE06 and the GGA PBEsol give each one's binding energy as the difference of two total energies (ΔSCF), without and with a whole core hole. Its electron leaves the cell, the valence electrons relax, and the atoms and the other core electrons are held. The hole has no spin, and there is no spin–orbit coupling. Such an energy holds a constant of the PAW file, so only its shift is given, from a reference in the same supercell. Our own code aligns each cell with the perfect one by its far atoms' core levels, and takes out the potential of a charged defect's images, as Kumagai and Oba's point charges (Phys. Rev. B 89, 195205) in the crystal's calculated static permittivity. Bader charges are from critic2, with the smooth valence density summed in the whole density's basins, so they can differ from all-electron ones. The warm-ups start from neutral atoms' density, which in a charged cell draws a harmless warning from VASP's mixer (BRMIX).", "definitions": "A positive shift is to a higher binding energy. It's that between two peaks of one sample, with one Fermi level, in the limit of few defects. A defect that moves the Fermi level also moves all the peaks together, which isn't counted. A charged defect's own potential is counted, with no screening by free carriers or by a nearby defect of the other sign. The initial-state part is from the Kohn–Sham core level in the ground state, and the screening part is the rest, which is negative where the electrons screen the hole better than at the reference. The final state is the one that an SCF with a closed shell reached, and there are no satellites, widths or intensities. Few atoms lie beside a dilute defect, so a shift doesn't show that its peak could be seen. A small v is a vacancy.", "lab_check": "This method missed its lab check, whose mark was a mean miss of 25%. On 36 shifts of a host's atom with one or two known bonds changed, r²SCAN's mean miss was 0.63 eV, or 56% of the measured shifts' mean size (59% in HSE06 and 52% in PBEsol). Of the 34 that were measured at 0.3 eV or more, it gave 33 the right sign and 1 almost no shift, but it gave the smaller shift of Si–H in silicon the wrong sign. All are lines of O, C, Si, Ge or As, so no metal's line was checked, and none was measured at a lone defect in a bulk crystal. They are of the same bond at a surface, at an interface or in a film, where its strain, screening and charge differ. Our shift was too large in 13 of the 14 where our defect was charged (mostly O–H), and too small in 15 of the 22 where it was neutral. On 6 shifts between two forms of a guest, mostly in heavily doped or implanted samples, r²SCAN's mean miss was 2.55 eV (89%), with every sign right. Most of that miss is from two shifts in SiO₂ between forms of opposite charge, which it made about 2.5 times too large.", "known_error": "In our tests in r²SCAN, a cell about twice as large moved 35 shifts at 16 charged defects by a mean 0.02 eV (1.5% of their mean size) and at most 0.08, and 12 shifts at 6 neutral ones by a mean 0.04 eV (6%) and at most 0.15, at a deep defect in silicon. A cutoff of 600 eV with harder PAW files for the light elements moved 20 shifts by a mean 0.01 eV (0.7%). Like atoms' core levels in the perfect cells differ by up to 0.04 eV, and mostly by under 0.01, so a shift of under 0.1 eV means little. Searching 61 defects again, with three times the random moves, found a lower state at 7 of their 183 stable charges (4%).", "notes": ["Zr's own line isn't given, as this defect is the reference for Zr's other forms in this crystal.", "In our tests on a few gas molecules, the frozen core of this PAW file for Si made Si 2p shifts about 10% larger than all-electron ΔSCF's in PySCF with bonds to F or Cl, and about 20% with bonds to O."], "lines": [{"line": "O 1s", "atom": "O3", "which": "the O whose bonds the defect changes most, or one of several such, which is on or near a site of its own, 1.9 Å from the nearest part of the defect", "neighbours_in_r²SCAN": "1 Si at 1.61 Å and 1 Zr at 1.94 Å", "Bader_charge_in_r²SCAN_e": -1.45, "against": "the line of O in the perfect crystal", "shift_eV": {"r²SCAN": -1.06, "HSE06": -1.04, "PBEsol": -1.01}, "agreement_between_methods": "The three methods agree on the sign. They span 0.05 eV, or 5% of their mean size.", "parts_in_r²SCAN_eV": {"initial_state": -0.4, "screening": -0.66}, "alignment_and_images_included_in_r²SCAN_eV": 0.07, "reference_sites_in_r²SCAN": [{"neighbours": "2 Si at 1.61 to 1.62 Å", "Bader_charge_e": -1.62}]}, {"line": "Si 2p", "atom": "Si9", "which": "of the Si at and around the defect, the one with the largest initial-state shift, which is on or near a site of its own, 3.3 Å from the nearest part of the defect", "neighbours_in_r²SCAN": "4 O at 1.60 to 1.62 Å", "Bader_charge_in_r²SCAN_e": 3.22, "against": "the line of Si in the perfect crystal", "shift_eV": {"r²SCAN": -0.38, "HSE06": -0.38, "PBEsol": -0.37}, "agreement_between_methods": "The three methods agree on the sign. They span 0.01 eV, or 3% of their mean size.", "parts_in_r²SCAN_eV": {"initial_state": -0.28, "screening": -0.1}, "alignment_and_images_included_in_r²SCAN_eV": 0.07, "reference_sites_in_r²SCAN": [{"neighbours": "4 O at 1.61 to 1.62 Å", "Bader_charge_e": 3.23}]}, {"line": "O 1s", "atom": "O10", "which": "of the O at and around the defect, the one with the largest positive initial-state shift, which is on or near a site of its own, 3.4 Å from the nearest part of the defect", "neighbours_in_r²SCAN": "2 Si at 1.62 to 1.63 Å", "Bader_charge_in_r²SCAN_e": -1.62, "against": "the line of O in the perfect crystal", "shift_eV": {"r²SCAN": 0.1, "HSE06": 0.11, "PBEsol": 0.09}, "agreement_between_methods": "The three methods don't settle the sign, as at least one is within 0.1 eV of zero. They span 0.02 eV.", "parts_in_r²SCAN_eV": {"initial_state": 0.18, "screening": -0.08}, "alignment_and_images_included_in_r²SCAN_eV": 0.07, "reference_sites_in_r²SCAN": [{"neighbours": "2 Si at 1.61 to 1.62 Å", "Bader_charge_e": -1.62}]}], "structure_in_r²SCAN": {"shape": "One Zr lies on a 4-fold site of Si, with 4 O at 1.93 to 1.94 Å.", "largest_force_eV_per_Å": 0.03, "nearest_and_most_shifted_atoms": {"columns": "atom, x, y and z (Å from the defect's middle), Bader charge (e), and initial-state shift (eV; O 1s and Si 2p) from its own site in the perfect crystal, or for one of the defect's own atoms from its reference", "rows": ["Zr1 0.000 0.000 0.000 +2.63 –", "O2 -1.074 1.426 0.743 -1.45 -0.39", "O3 -1.125 -1.406 -0.713 -1.45 -0.40", "O4 1.171 0.638 -1.414 -1.45 -0.41", "O5 1.179 -0.657 1.399 -1.45 -0.40", "Si6 -0.907 -2.476 -1.894 +3.22 -0.22", "Si7 -0.886 2.503 1.922 +3.22 -0.23", "Si8 1.703 2.068 -1.908 +3.22 -0.27", "Si9 1.712 -2.083 1.900 +3.22 -0.28", "O10 -1.718 1.797 -2.359 -1.62 +0.18", "O11 -1.732 -1.839 2.398 -1.62 +0.17", "O12 0.644 -2.497 -2.362 -1.62 +0.09", "O13 0.653 2.573 2.415 -1.62 +0.07", "O14 1.706 3.095 -0.652 -1.62 -0.01", "O15 1.710 -3.127 0.658 -1.62 -0.03", "O16 -3.696 0.606 -1.150 -1.61 -0.01"]}, "primitive_cell_Å": ["4.9192 0.0000 0.0000", "-2.4596 4.2602 0.0000", "0.0000 0.0000 5.4160"], "supercell_matrix": [[-2, 1, 0], [-2, -3, 0], [2, 1, 2]], "nearest_image_Å": 13}, "run_times": ["r²SCAN relaxation in VASP, with core levels and a triplet's single point (144 atoms): 1,239 s on 16 vCPUs (Intel Xeon).", "r²SCAN relaxation of the perfect cell in VASP, with core levels and Bader charges (144 atoms): 271 s on 16 vCPUs (Intel Xeon).", "r²SCAN single point in VASP, and its Bader charges in critic2, 2 runs (144 atoms): 190 to 191 s each on 16 vCPUs (AMD EPYC, Intel Xeon).", "r²SCAN single points without a core hole and with each, in VASP, from a semilocal warm-up, 3 runs (144 atoms): 248 to 566 s each on 16 vCPUs (AMD EPYC, Intel Xeon).", "HSE06 single point without a core hole, in VASP, from a semilocal warm-up, 2 runs (144 atoms): 608 to 883 s each on 16 vCPUs (AMD EPYC).", "HSE06 single point with a core hole, in VASP, from a semilocal warm-up, 5 runs (144 atoms): 516 to 1,044 s each on 16 vCPUs (AMD EPYC).", "PBEsol single points without a core hole and with each, in VASP, from a semilocal warm-up, 3 runs (144 atoms): 152 to 259 s each on 16 vCPUs (AMD EPYC).", "PBEsol single point without a core hole, in VASP, from a semilocal warm-up (144 atoms): 74 s on 16 vCPUs (Intel Xeon)."]}